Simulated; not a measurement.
{"formula": "Sr3CrN4", "space_group": "Pmn2_1", "property": "orbital make-up of the electronic states", "method": {"name": "r²SCAN, with Löwdin's projections of the states", "program": "our DFT code", "known_error": "In our tests on 61 crystals, our DFT code and VASP agreed within 0.05 eV on a centre and 1 point on a share nine times in ten, but another choice of orbitals often changes a share by 10 to 60% of itself, and typically moves a centre by 0.1 eV, or by 0.3 for an early metal's d and 0.7 for a metal's p."}, "notes": ["Our DFT code projects the states on free atoms' orbitals, made orthogonal by Löwdin's method, and our own script averages over energy, so counts and shares are approximate.", "A shell's centre is the mean energy of the middle 80% of its filled states, over all its element's atoms, and its marks are the means around their 10% and 90% points. Its count includes its share of the bonds, so a formally empty shell has one too.", "What a shell has below the lowest energy that is counted, as in the 2s bands of N, O and F, is left out, so its count can be short.", "Energies are from the valence-band top, and states are counted down to −12 eV. A shell may have gaps between its marks, so its centre is a mean and needn't be a level. Weight in a distant band can pull a mark far out, and the centre too.", "The shares of the highest filled and the lowest empty state are means over any states that are degenerate with them. Those within 0.3 eV can differ, since a flatter band nearby can outweigh that state.", "The rest of the states lies in shells that aren't named, such as most elements' outer s, or in no orbital, as between the atoms. Most metals' empty p shells aren't projected on, so their neighbours' counts and shares take in part of that weight.", "The empty d shell of Sr is projected on for the shares, and not for the counts.", "The d shell of Sr is wide enough to take in part of the neighbours' states, so its weight in the filled states can be too high.", "The remaining notes are on the crystal's structure and ground state.", "The gap in r²SCAN is typically 20 to 30% too narrow, by our tests."], "caution": "The crystal's structure or ground state is in some doubt; see the notes after the results.", "values": {"filled_shells": {"Cr 3d": {"electrons_per_atom": 4.2, "centre_eV": -3.21, "lower_mark_eV": -3.5, "upper_mark_eV": -2.8}, "N 2p": {"electrons_per_atom": 4.4, "centre_eV": -1.94, "lower_mark_eV": -3.4, "upper_mark_eV": -0.3}}, "shares_within_0.3_eV_of_the_valence_band_top_percent": {"N 2p": 87, "Sr 4d": 9, "Cr 3d": 1, "the rest": 3}, "shares_within_0.3_eV_of_the_conduction_band_bottom_percent": {"Cr 3d": 43, "Sr 4d": 26, "N 2p": 15, "the rest": 16}, "shares_of_the_highest_filled_state_percent": {"N 2p": 92, "Sr 4d": 4, "the rest": 4}, "shares_of_the_lowest_empty_state_percent": {"Cr 3d": 43, "Sr 4d": 26, "N 2p": 11, "the rest": 20}}, "structure": {"cell": {"a": 7.723, "b": 6.824, "c": 5.509}, "sites": [["Sr", "2a", 0, 0.1289, 0], ["Sr", "4b", 0.24, 0.3272, 0.4994], ["Cr", "2a", 0, 0.8168, 0.4544], ["N", "2a", 0, 0.0703, 0.5221], ["N", "2a", 0, 0.8055, 0.145], ["N", "4b", 0.194, 0.6975, 0.5413]], "relaxed_in": "r²SCAN", "starting_structure": "a guess, made by putting other elements into a known structure and scaling its cell"}, "ground_state": {"method": "r²SCAN", "program": "our DFT code", "energy_above_hull_meV_per_atom": 169, "magnetic_order": "none"}, "notes_on_the_results": {"notes": ["The remaining notes are on the crystal's structure and ground state.", "The crystal lies 169 meV per atom above another structure of this formula, a measured one (COD 8100364) in space group Pbca."]}, "run_times": {"this_property": ["Our DFT code, r²SCAN single point with density of states, 2 runs (16 atoms, 80 k-points, 560-point k-mesh for the density of states): 42 to 43 s each on 16 vCPUs (AMD EPYC).", "Of these, the runs added for the analysis of the shells (methods run: r²SCAN) used 11 vCPU-minutes.", "Of these, the runs added for the analysis of the band edges (methods run: r²SCAN) used 11 vCPU-minutes.", "A calculation may also rest on runs that weren't added for it."]}}